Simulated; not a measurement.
{"formula": "Ag4SeS", "space_group": "I4_1md", "property": "relaxed structure and formation energy", "method": {"name": "r²SCAN+rVV10", "program": "dft"}, "notes": ["DFT took every step of the relaxation. No distortion of lower symmetry was looked for, except any that an order of spins or orbitals brings, so the crystal may be unstable against one.", "The hull is built from a list of measured and predicted phases of these elements, in the same method. Most of those were relaxed by a learned potential and then loosely by DFT, which in a few left the potential's cell as it was.", "In our tests the cohesive energies of 22 transition metals missed by 0.4 eV per atom on average, and a compound carries its elements' errors in proportion.", "A label such as Ag1 counts that element's sites, in the structure's order.", "The formation energy is relative to fcc Ag, trigonal Se and orthorhombic S₈.", "r²SCAN+rVV10 puts Cu's and Ag's filled d levels too high, so such a compound's gap is typically 0.6 to 1.1 eV too narrow, and can close."], "caution": "Some of these results are doubtful; see the notes after them.", "structure": {"cell": {"a": 5.972, "c": 15.477}, "sites": [["Ag", "8b", 0, 0.2519, 0], ["Ag", "8b", 0, 0.2479, 0.4261], ["Se", "4a", 0, 0, 0.8753], ["S", "4a", 0, 0, 0.3009]], "relaxed_in": "r²SCAN+rVV10", "before_relaxation": {"source": "a calculated one from the Alexandria database", "space_group": "I4_1md", "cell": {"a": 7.298, "c": 12.755}, "sites": [["Ag", "8b", 0, 0.2089, 0], ["Ag", "8b", 0, 0.2638, 0.4101], ["Se", "4a", 0, 0, 0.8474], ["S", "4a", 0, 0, 0.2944]]}}, "values": {"formation_energy_eV_per_atom": 0.009, "energy_above_hull_meV_per_atom": 125, "cohesive_energy_eV_per_atom": 3.07, "band_gap_eV": 0.3, "gap_is_direct": true, "least_direct_gap_eV": 0.3, "density_g_per_cm3": 6.53, "volume_Å3_per_atom": 23.0, "magnetic_order": "none", "dimensions_of_bonding": 3, "is_polar": true, "nearest_neighbours_Å": {"Ag–S": 2.44, "Ag–Se": 2.44}, "neighbours": {"Ag1": "2 Se at 2.44 and 2.45 Å (179° apart) and 4 Ag (1 at 2.96, 1 at 3.01 and 2 at 3.20 Å)", "Ag2": "2 S at 2.44 and 2.45 Å (179° apart), 4 Ag (1 at 2.96, 1 at 3.01 and 2 at 3.20 Å) and 2 Se at 3.44 Å", "Se": "8 Ag (2 at 2.44, 2 at 2.45 and 4 at 3.44 Å)", "S": "4 Ag (2 at 2.44 and 2 at 2.45 Å)"}, "lowest_mixture_of_other_formulas": [{"formula": "Ag2S", "space_group": "P2_1/c", "share_of_atoms": 0.5, "formation_energy_eV_per_atom": -0.107, "structure_is_from": "the Materials Project"}, {"formula": "Ag2Se", "space_group": "P2_12_12_1", "share_of_atoms": 0.5, "formation_energy_eV_per_atom": -0.125, "structure_is_from": "the Materials Project"}], "energy_above_that_mixture_meV_per_atom": 125}, "measured": ["Measured on Ag4SeS (aguilarite, P21/c): density 7.59 g/cm³.", "Measured on Ag4SeS (aguilarite, P21/c): density 7.586 g/cm³ (298 K)."], "notes_on_the_results": {"notes": ["With a gap as narrow as this crystal's, r²SCAN+rVV10 can put the wrong valley lowest, as it does in Ge.", "The crystal's relaxation moved far from the starting structure.", "Through its 2 Se, Ag1 shares corners with 14 Ag (Ag–Se–Ag 63 to 135°). Through its 2 Se and 2 S, Ag2 shares a face with 1 Ag, and corners with 17 Ag (Ag–S/Se–Ag 63 to 154°).", "Started from a learned potential's guess instead, DFT relaxes the crystal into another form, which isn't clearly lower.", "Another structure of this formula, one from OQMD in space group P2, lies 88 meV per atom below the crystal. That structure has a formation energy of −0.079 eV per atom and 21.1 Å³ per atom, and is listed with 6 atoms in its primitive cell. On its own mesh of k-points, that structure's gap is 0.4 eV in r²SCAN+rVV10 (a full calculation, which looks between those k-points, may find it up to 1 eV narrower, or closed).", "No moments survive from a start with parallel spins.", "The band gap is direct, at Γ."], "on_the_method": {"known_error": "On compounds with a large volume per atom in our tests, it missed measured formation enthalpies by 0.06 eV per atom and volumes by 1.7% on average. Its competing phases and elements may have used any of our builds. Put on one zero, their energies agreed within 0.13 meV per atom in nine of ten, but about one magnetic run in fifty ended in another state."}}, "run_times": {"relaxation_and_ground_state": ["The learned potential PET-MAD, first guess at the structure, which DFT may not use (12 atoms): 10 s on 4 vCPUs (AMD EPYC).", "r²SCAN+rVV10 single point, 9 runs (12 atoms): from 10 s (75 k-points, light settings) to 29 s (256 k-points) on 4 vCPUs (AMD EPYC), summing to 3.0 min.", "r²SCAN+rVV10 relaxation, 2 runs (12 atoms, 75 k-points): 10 s (5 steps) and 20 s (9 steps) on 16 vCPUs (AMD EPYC).", "r²SCAN+rVV10 relaxation, 2 runs (12 atoms): 15 s (32 k-points, 2 steps) and 24 s (16 k-points, 11 steps) on 4 vCPUs (AMD EPYC).", "r²SCAN+rVV10 single point with band energies (12 atoms, 100 k-points, bands at 58 k-points): 14 s on 16 vCPUs (AMD EPYC).", "r²SCAN+rVV10 single point with band energies (12 atoms, 100 k-points, bands at 3 k-points): 22 s on 4 vCPUs (AMD EPYC).", "Together these used 28 vCPU-minutes."]}}